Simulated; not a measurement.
{"formula": "FeRh4PdGa2", "space_group": "P4/mmm", "property": "optical response and colour of a metal", "method": {"name": "r²SCAN", "program": "dft", "known_error": "In our tests on 21 metals, its reflectance near 633 nm missed the measured one by 4 percentage points in the median, but by 19 to 28 in copper, TiN and AuAl₂, and in an earlier test by 38 in VN."}, "notes": ["The spectrum is that of independent particles, without local fields or spin–orbit coupling. The free electrons' damping isn't calculated, but taken as 0.1 eV. The transitions between bands are smeared by 0.1 eV, and their lifetimes, which would smooth peaks and dips, are left out.", "A reflectance is a flat surface's at normal incidence, and the colour is that of its mirror reflection in daylight. They and ε are means over polarisations. The film is free-standing and has that mean ε, and the sunlight is AM1.5G. The sphere is far smaller than the wavelength, and a value for a range is a mean over photon energy.", "These are the figures of the magnetic order that is given, and can change much with that order. The plasma energy and colour can be far off if the moments are false.", "The lowest plasmon is taken as the first energy at which ε₁ rises through zero with an ε₂ under 2, or under 5 if that zero is sharp.", "The remaining notes are on the crystal's structure and ground state.", "r²SCAN puts the magnetic metals Cr, Fe and Co too low in energy beside many of their compounds, so one that has been made can seem unstable, most of all where that element is among its competing phases.", "r²SCAN can give a metal moments that are too large, or that the real one lacks, and can choose the wrong order."], "structure": {"cell": {"a": 4.209, "c": 6.227}, "sites": [["Fe", "1a", 0, 0, 0], ["Rh", "4i", 0, 0.5, 0.2354], ["Pd", "1d", 0.5, 0.5, 0.5], ["Ga", "1b", 0, 0, 0.5], ["Ga", "1c", 0.5, 0.5, 0]], "relaxed_in": "r²SCAN", "starting_structure": "a calculated one from the Open Quantum Materials Database"}, "values": {"unscreened_plasma_energy_of_free_electrons_eV": 4.32, "least_unscreened_plasma_energy_over_polarisations_eV": 4.13, "polarisation_of_plasmon_and_onset": "none, as they are those of the mean ε", "lowest_plasmon_eV": null, "interband_onset_eV": null, "reflectance_percent": {"450 nm": 58, "550 nm": 59, "633 nm": 59, "650 nm": 59}, "permittivity_at_633_nm": {"ε1": 1.0, "ε2": 28}, "interband_ε2": {"0.5 eV": 17, "0.75 eV": 21, "1 eV": 33, "1.25 eV": 38, "1.5 eV": 37, "2 eV": 28, "3 eV": 18, "5 eV": 6.4}, "colour_CIELAB": {"L*": 81, "a*": -1, "b*": 0, "C*": 1}, "sunlight_absorbed_by_an_opaque_piece_percent": 40, "daylight_through_a_10_nm_film_percent": 16, "width_of_hyperbolic_range_eV": 0.0, "absorption_of_a_small_sphere_in_water_um2_per_um3": {"400 to 700 nm": 11, "700 to 1350 nm": 3.4}, "mean_interband_ε2_from_800_to_2500_nm": 30}, "ground_state": {"method": "r²SCAN", "program": "dft", "energy_above_hull_meV_per_atom": 53, "magnetic_order": "ferromagnetic"}, "notes_on_the_results": {"notes": ["The free electrons' plasma energy is 4.32 eV (4.4 across c and 4.1 along c). The mean ε₁ first rises through zero at 0.67 eV, but with an ε₂ of 25 that is too damped to count as a plasmon. The mean ε has no plasmon up to 24 eV.", "Up to 8 eV, the mean ε₂ of the transitions between bands has a local peak of 38 at 1.3 eV. It is already over 1 at 0.3 eV, the lowest energy that is looked at, so no onset is given.", "At 633 nm, depending on the polarisation, it reflects 59% across c and 57% along c, a contrast of 3 points by the unrounded values.", "The absorption of a small sphere of it in water has no strong, clear peak between 0.5 and 5 eV, but rises to 76 μm² per μm³ by 5 eV. The sphere's plasmon needs ε₁ near −3.5 and a small ε₂.", "From 1.64 eV to 1.88 eV, ε₁ is negative for one polarisation and positive for another, and that is the widest of several such stretches. But to count as hyperbolic it has to be larger in size than ε₂ in both, and no such range is 0.05 eV wide. Within that stretch it comes nearest at 1.76 eV, where ε is 2.7 + 34i across c and −1.8 + 30i along c."]}, "run_times": {"this_property": ["r²SCAN single point with independent-particle optics (8 atoms, 810 k-points, 405-point k-mesh for the optics, 135 bands, k·p interpolation between the k-points, spin-polarised): 2.4 min on 4 vCPUs (AMD EPYC)."]}}